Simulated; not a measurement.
{"formula": "CsCl4F", "space_group": "C2/m", "property": "refractive index and optical absorption", "method": {"name": "r²SCAN+rVV10 by independent particles, moved to HSE06's gap, without excitons, local fields, phonons or spin–orbit coupling", "program": "dft", "known_error": "In our tests on 54 crystals with direct gaps over 1.2 eV, it missed the refractive index measured below the gap by 3% on average, while Abbe numbers were about a quarter too high, and absorption near the edge was often only half the measured."}, "notes": ["Local fields, which are strong in a molecule or a molecular ion, would lower the index most along its bonds, and can halve the birefringence.", "The onsets share the error of HSE06's gap. In our tests on 150 semiconductors to which it gave 1 to 4 eV, HSE06 missed the measured gap by 0.3 eV on average, and was up to about 1 eV too narrow in ionic ones.", "Coordinates of k are in the reciprocal axes of the conventional cell.", "The remaining notes are on the crystal's structure and ground state.", "The gap of a halide in r²SCAN+rVV10 is typically 25 to 35% too narrow, by our tests."], "values": {"refractive_index_at_long_wavelengths": 1.71, "electronic_permittivity": 3.03, "refractive_index_at_589_nm": 1.76, "refractive_index_at_589_nm_by_polarisation": {"along b": 1.47, "at 37° from c": 1.48, "at 42° from a": 2.32}, "birefringence_at_long_wavelengths": 0.725, "birefringence_at_589_nm": 0.847, "abbe_number": 18, "onset_of_direct_absorption_at_1_per_μm_eV": 3.87, "onset_above_band_gap_eV": 0.06, "onset_of_direct_absorption_at_10_per_μm_eV": 3.93, "direct_absorption_at_589_nm_per_μm": 0, "efficiency_of_an_ideal_solar_cell_0.5_μm_thick_by_direct_absorption_percent": 0.1}, "structure": {"cell": {"a": 9.625, "b": 5.775, "c": 6.96, "beta": 95.41}, "sites": [["Cs", "2a", 0, 0, 0], ["Cl", "4i", 0.1552, 0, 0.5623], ["Cl", "4i", 0.323, 0, 0.7722], ["F", "2b", 0, 0.5, 0]], "relaxed_in": "r²SCAN+rVV10", "starting_structure": "a calculated one from the Alexandria database"}, "ground_state": {"method": "r²SCAN+rVV10", "program": "dft", "energy_above_hull_meV_per_atom": 63, "magnetic_order": "none"}, "notes_on_the_results": {"notes": ["Every transition is moved up by 1.20 eV, which makes the least direct gap 3.87 eV, as in HSE06. The band gap in HSE06 is 3.81 eV, and without phonons nothing is absorbed between the two.", "The transition across r²SCAN+rVV10's least direct gap, at the zone-boundary point k = (1, 0, 0), is weak: its Kane energy 2|p|²/m is 0.43 eV, as a mean over polarisations. The first transition at that point whose mean Kane energy is 1 eV or more lies 1.03 eV higher. But absorption is strong just above that gap, so the transition across the least direct gap doesn't describe the edge.", "Some polarisation reaches 1 per μm at 3.87 eV, and at 4.93 eV all of them do, a spread of 1.06 eV. The first polarisation lies at 31° from a and the last along b, 90° apart.", "Up to 11 eV, the mean ε₂, smoothed by 0.1 eV, has 5 peaks, of which the lowest in energy and the most prominent are 1.4 at 4.0 eV, 8.2 at 5.0 eV, 1.5 at 9.2 eV and 2.2 at 10.1 eV.", "The mean indices, the absorption, its onsets and the efficiency are from n and k averaged over the three principal polarisations, whose permittivities are the eigenvalues of the complex tensor. The electronic permittivity is the mean of those eigenvalues in the static limit, and so needn't be the mean index squared.", "At photon energies where a polarisation has a negative ε₁ and an ε₂ under 0.05, it reflects light and hardly absorbs it, so its k counts as zero in the absorption, the onsets and the efficiency.", "The remaining notes are on the crystal's structure and ground state.", "The crystal's relaxation began in space group C2/c with 12 atoms in the primitive cell, and ended within 0.03 Å of the higher symmetry of space group C2/m."]}, "run_times": {"this_property": ["HSE06 single point with band energies (6 atoms, 48 k-points, bands at 4 k-points): 8 s on 16 vCPUs (AMD EPYC).", "r²SCAN+rVV10 single point with independent-particle optics (6 atoms, 84 k-points, 42-point k-mesh for the optics, 56 bands, k·p interpolation between the k-points): 50 s on 4 vCPUs (Intel Xeon).", "r²SCAN+rVV10 single point with independent-particle optics (6 atoms, 84 k-points, 1 k-point for the optics, 15 empty bands): 23 s on 4 vCPUs (Intel Xeon).", "Together these used 7.0 vCPU-minutes."]}}